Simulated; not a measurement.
{"formula": "La2MnSb4", "space_group": "P-4m2", "property": "Mössbauer parameters", "of": {"nucleus": "121Sb"}, "method": {"name": "r²SCAN+rVV10", "program": "dft", "known_error": "In our tests its isomer shifts missed 16 measured ones by 0.5 mm/s on average, and its quadrupole couplings missed 83 measured ones of various elements, three of them Sb's, by 10% in the median."}, "notes": ["The parameters are for atoms at rest. Velocities are for the γ ray of 37.13 keV. The coupling is eQVzz, for the ground level's tabulated quadrupole moment Q of −543 mb (Stone, IAEA, INDC(NDS)-0833, 2021). A site's number counts its element's sites in the structure's order.", "The hyperfine field rests on the calculated magnetic order, leaves out its orbital and dipolar parts, and isn't given as a value. At Sb in Pd₂MnSb it was 15% too large (Phys. Rev. C 13, OSTI 7362589).", "The isomer shift is against InSb, from the density at the nucleus by a straight line that is fitted to the measured shifts of 16 sites. In our tests that line put InSb itself at +0.47 mm/s, and not at zero. How well it ranks similar crystals hasn't been tested.", "Spin–orbit coupling is left out, which can move the gradients at and beside Sb. In our tests it moved some heavy elements' by next to nothing, and Bi's in Bi₂Se₃ by over half.", "The gradients are those of the magnetic state, whose order, uneven filling of the orbitals or slight distortion can give a site a gradient or an asymmetry that the structure's symmetry forbids.", "The remaining notes are on the crystal's structure and ground state.", "r²SCAN+rVV10 can give a metal moments that are too large, or that the real one lacks, and can choose the wrong order."], "values": {"sites": {"Sb1": {"isomer_shift_mm_per_s": -1.08, "quadrupole_coupling_mm_per_s": 18.48, "Vzz_1e21_V_per_m2": -42.1, "asymmetry": 0, "Vzz_axis": "along c", "contact_hyperfine_field_T": null}, "Sb2": {"isomer_shift_mm_per_s": -1.16, "quadrupole_coupling_mm_per_s": 17.82, "Vzz_1e21_V_per_m2": -40.6, "asymmetry": 0, "Vzz_axis": "along c", "contact_hyperfine_field_T": null}, "Sb3": {"isomer_shift_mm_per_s": 1.13, "quadrupole_coupling_mm_per_s": -3.47, "Vzz_1e21_V_per_m2": 7.92, "asymmetry": 0.71, "Vzz_axis": "along c", "contact_hyperfine_field_T": null}}, "mean_isomer_shift_mm_per_s": 0.01}, "structure": {"cell": {"a": 4.428, "c": 10.388}, "sites": [["La", "2g", 0, 0.5, 0.2524], ["Mn", "1a", 0, 0, 0], ["Sb", "1c", 0.5, 0.5, 0.5], ["Sb", "1d", 0, 0, 0.5], ["Sb", "2g", 0, 0.5, 0.8562]], "relaxed_in": "r²SCAN+rVV10", "starting_structure": "a calculated one from the Materials Project"}, "ground_state": {"method": "r²SCAN+rVV10", "program": "dft", "energy_above_hull_meV_per_atom": 36, "magnetic_order": "ferromagnetic"}, "notes_on_the_results": {"notes": ["At Sb1 the calculation gives a contact hyperfine field of −0.5 T, counted as positive along the crystal's net spin moment.", "At Sb2 the calculation gives a contact hyperfine field of +2.2 T, counted as positive along the crystal's net spin moment.", "At Sb3 the calculation gives a contact hyperfine field of +2.9 T, counted as positive along the crystal's net spin moment.", "By Löwdin's projections, Sb1's valence shell holds 1.67 s and 3.39 p electrons, of which the p orbital along the axis of Vzz holds 1.40 electrons, and the two across it 1.00 each on average; Sb2's valence shell holds 1.67 s and 3.37 p electrons, of which the p orbital along the axis of Vzz holds 1.38 electrons, and the two across it 0.99 each on average; Sb3's valence shell holds 1.60 s and 3.96 p electrons, of which the p orbital along the axis of Vzz holds 1.31 electrons, and the two across it 1.32 each on average. These counts move charge from anions to cations, so they compare only between sites with like neighbours, and to about 0.03 electron. In our tests such counts followed large changes of a gradient, but not always those of about 10%. In a few test crystals an s electron was worth about −19 mm/s of shift, and a p electron +1."]}, "run_times": {"this_property": ["r²SCAN+rVV10 single point with electric field gradients, 2 runs (7 atoms, spin-polarised): 43 s (968 k-points) and 69 s (1,960 k-points) on 16 vCPUs (AMD EPYC).", "r²SCAN+rVV10 single point (7 atoms, 512 k-points, spin-polarised): 53 s on 16 vCPUs (AMD EPYC).", "Together these used 44 vCPU-minutes."]}}